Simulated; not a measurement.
{"formula": "MoSe2", "space_group": "P6_3/mmc", "property": "a dopant's or impurity's charge states, levels and formation energy", "of": {"defect": "Ge on Mo's site"}, "series": ["Guests on Mo's site in MoSe2 (P6_3/mmc)", "Ge on Mo's site in different crystals"], "results": {"r²SCAN+rVV10": {"method": {"name": "r²SCAN+rVV10 supercell at one k-point, searched from several starting structures in PBEsol, corrected for its size, and set against HSE06's band edges, with the energies of the states that are stable or nearly so from a larger supercell of 114 atoms at four k-points", "program": "VASP 6.6.1 for the supercells and the alignment of the band edges, and our DFT code for the host's permittivities, gap in HSE06 and competing phases, with our own scripts for the search, the relaxations and the size correction", "known_error": "As it's run here, against 16 measured levels of s and p elements on a site (12 in Si or Ge), this method was 0.09 eV off on average, or 7% of the gap (34% at worst), where guessing mid-gap is 31% off. That passed our mark. It gave no value for 2 more. The tests of the method as it's run here weren't blind: the calculation, and our rules for which values count, were refined after results on those cases had been seen, though nothing was fitted to them. Formation energies were checked only for 8 interstitial 3d metals in Si, and were 0.43 eV (16%) from measured ones on average, and mostly too low.", "formation_energies": "They are VASP's, all shifted by under 0.01 eV, which is our DFT code's difference from it on single points at a charge of −1, each with its own elements. That is because VASP's PAW files here are lighter."}, "values": {"host_band_gap_in_HSE06_eV": 1.39, "stable_charges": [1, 0, -1, -2], "transition_levels": [{"charges": "+1/0", "above_valence_band_eV": 0.09, "below_conduction_band_eV": 1.31}, {"charges": "0/-1", "above_valence_band_eV": 0.46, "below_conduction_band_eV": 0.93}, {"charges": "-1/-2", "above_valence_band_eV": 0.82, "below_conduction_band_eV": 0.58}], "formation_energy_with_fermi_level_at_valence_band_top_eV": {"+2": 3.43, "+1": 3.01, "0": 3.1, "-1": 3.56, "-2": 4.38}, "formation_energy_with_fermi_level_in_mid_gap_eV": 2.86, "growth_for_these_energies": {"favours_the_defect": "most", "chemical_potentials_from_elements_at_0_K_eV": {"Ge": -0.07, "Mo": -1.44}, "in_equilibrium_with": ["solid GeSe₂ from the Materials Project"]}, "unpaired_electrons": {"+1": 1, "0": 2, "-1": 1, "-2": 0}, "capture_of_a_carrier": {"check_of_the_relaxation_energy": {"method": "r²SCAN+rVV10 in VASP, on its own structures, corrected for each cell's size", "in_the_first_supercell_at_one_k_point_eV": 0.05, "in_114_atoms_with_four_k_points_eV": 0.04}, "charge_before": -2, "captures": "hole", "zero_phonon_line_eV": 0.82, "relaxation_energy_eV": 0.05, "mean_phonon_energy_meV": null, "huang_rhys_factor": null, "classical_barrier_to_nonradiative_capture_eV": null, "emission_peak_if_radiative_eV": 0.77, "emission_width_at_300_K_eV": 0.12}}, "bader_charges": {"method": "Bader's partition of r²SCAN+rVV10's density in our DFT code, on VASP's structures and spins, in units of e. They are usually much smaller than formal charges.", "by_the_cell's_charge": {"+1": {"guest": 0.92, "atom_that_it_replaces": 1.07, "nearest_neighbours": [{"element": "Se", "count": 6, "mean_charge": -0.49, "in_the_perfect_crystal": -0.53}]}, "0": {"guest": 0.94, "atom_that_it_replaces": 1.07, "nearest_neighbours": [{"element": "Se", "count": 6, "mean_charge": -0.53, "in_the_perfect_crystal": -0.53}]}, "−1": {"guest": 0.94, "atom_that_it_replaces": 1.07, "nearest_neighbours": [{"element": "Se", "count": 6, "mean_charge": -0.56, "in_the_perfect_crystal": -0.53}]}, "−2": {"guest": 0.94, "atom_that_it_replaces": 1.07, "nearest_neighbours": [{"element": "Se", "count": 6, "mean_charge": -0.59, "in_the_perfect_crystal": -0.53}]}}}, "second_code": {"method": "Our DFT code repeated the stable states in r²SCAN+rVV10 as single points on VASP's structures and spins, with its own PAW files and its own energies of the elements. It then searched each for a lower electronic state, with the spin free and the atoms held. The structures, the band edges, any change in a larger supercell and any hydrogen-like estimate are taken from the first calculation, so those aren't checked.", "levels_above_valence_band": {"(+1/0)": {"VASP_eV": 0.09, "dft_eV": 0.09, "difference_as_percent_of_the_gap": 0.3}, "(0/−1)": {"VASP_eV": 0.46, "dft_eV": 0.47, "difference_as_percent_of_the_gap": 0.4}, "(−1/−2)": {"VASP_eV": 0.82, "dft_eV": 0.82, "difference_as_percent_of_the_gap": 0.5}}, "formation_energy_from_the_elements_in_mid_gap": {"VASP_eV": 4.24, "dft_eV": 4.23, "difference_as_percent": 0.0}, "search_by_charge": {"+1": "It found no state more than 0.05 eV lower.", "0": "It found no state more than 0.05 eV lower.", "−1": "It found no state more than 0.05 eV lower.", "−2": "It found no state more than 0.05 eV lower."}}, "g0w0": {"method": "Our DFT code ran G₀W₀ from r²SCAN, without spin–orbit coupling, on the host's own cell, with a k-mesh of 5×5×2, and on the defect's closed shells, with the supercell's 54 sites and one k-point. A closed shell's quasiparticle gives the level with the atoms held, and our own code corrects that for the cell's size, taking its charge as a point. It also adds the change that treating the layers as dielectric slabs makes to r²SCAN+rVV10's level in that cell. VASP's energy of the relaxation that follows is added where an electron leaves, and subtracted where one arrives. A level that takes several electrons at once is the mean of its steps. These levels weren't converged in the cell's size or checked against measurements, and a d or f level can depend strongly on the functional from which G₀W₀ starts.", "host's_gap_eV": 1.3, "levels": {"(−1/−2)": {"r²SCAN+rVV10's_level_as_percent_of_HSE06's_gap": 59, "G₀W₀'s_level_above_its_valence_band_eV": 0.83, "as_percent_of_its_gap": 64, "steps": [{"from_charge": -2, "to_charge": -1, "G₀W₀'s_level_with_the_atoms_held_eV": 0.91, "r²SCAN+rVV10's_relaxation_energy_eV": 0.05, "change_in_a_larger_supercell_eV": -0.13}]}}}}, "HSE06": {"method": {"name": "HSE06 supercell at one k-point, with the atoms relaxed from where r²SCAN+rVV10 left them after a search in PBEsol, and corrected for its size, with r²SCAN+rVV10's changes of energy in a larger supercell of 114 atoms at four k-points", "program": "Our DFT code, after the semilocal runs in VASP 6.6.1, with our own scripts for the search, the relaxations and the size correction", "known_error": "As it's run here, against 18 measured levels of s and p elements on a site (13 in Si or Ge), this method was 0.08 eV off on average, or 9% of the gap (36% at worst), and mostly too high, where guessing mid-gap is 32% off. That passed our mark. The tests of the method as it's run here weren't blind: the calculation, and our rules for which values count, were refined after results on those cases had been seen, though nothing was fitted to them."}, "values": {"host_band_gap_eV": 1.41, "stable_charges": [0, -1, -2], "transition_levels": [{"charges": "0/-1", "above_valence_band_eV": 0.37, "below_conduction_band_eV": 1.04}, {"charges": "-1/-2", "above_valence_band_eV": 0.74, "below_conduction_band_eV": 0.67}], "capture_of_a_carrier": {"check_of_the_relaxation_energy": {"method": "r²SCAN+rVV10 in VASP, on its own structures, corrected for each cell's size", "in_the_first_supercell_at_one_k_point_eV": 0.05, "in_114_atoms_with_four_k_points_eV": 0.04}, "charge_before": -2, "captures": "hole", "zero_phonon_line_eV": 0.74, "relaxation_energy_eV": 0.06, "mean_phonon_energy_meV": null, "huang_rhys_factor": null, "classical_barrier_to_nonradiative_capture_eV": null, "emission_peak_if_radiative_eV": 0.68, "emission_width_at_300_K_eV": 0.13}}}, "DD-RSH-CAM": {"method": {"name": "DD-RSH-CAM supercell at one k-point, with the atoms relaxed from where r²SCAN+rVV10 left them after a search in PBEsol, and corrected for its size, with r²SCAN+rVV10's changes of energy in a larger supercell of 114 atoms at four k-points", "program": "Our DFT code, after the semilocal runs in VASP 6.6.1, with our own scripts for the search, the relaxations and the size correction", "known_error": "As it's run here, against 16 measured levels of s and p elements on a site (13 in Si or Ge), this method was 0.10 eV off on average, or 10% of the gap (42% at worst), and mostly too high, where guessing mid-gap is 31% off. That passed our mark. It gave no value for 2 more. The tests of the method as it's run here weren't blind: the calculation, and our rules for which values count, were refined after results on those cases had been seen, though nothing was fitted to them."}, "values": {"host_band_gap_eV": 1.38, "stable_charges": [1, 0, -1, -2], "transition_levels": [{"charges": "+1/0", "above_valence_band_eV": 0.01, "below_conduction_band_eV": 1.38}, {"charges": "0/-1", "above_valence_band_eV": 0.37, "below_conduction_band_eV": 1.01}, {"charges": "-1/-2", "above_valence_band_eV": 0.77, "below_conduction_band_eV": 0.62}], "capture_of_a_carrier": {"check_of_the_relaxation_energy": {"method": "r²SCAN+rVV10 in VASP, on its own structures, corrected for each cell's size", "in_the_first_supercell_at_one_k_point_eV": 0.05, "in_114_atoms_with_four_k_points_eV": 0.04}, "charge_before": -2, "captures": "hole", "zero_phonon_line_eV": 0.77, "relaxation_energy_eV": 0.06, "mean_phonon_energy_meV": null, "huang_rhys_factor": null, "classical_barrier_to_nonradiative_capture_eV": null, "emission_peak_if_radiative_eV": 0.7, "emission_width_at_300_K_eV": 0.13}}}}, "agreement": "The functionals r²SCAN+rVV10, HSE06 and DD-RSH-CAM agree that this defect can turn negative (an acceptor level), but not on whether it can also turn positive (a donor level): in r²SCAN+rVV10 and DD-RSH-CAM it is stable at a charge of +1, 0, −1 and −2; in HSE06 at 0, −1 and −2. A level counts here however deep it is, and needn't dope the crystal. Of the levels that can be compared, (0/−1) differs most: r²SCAN+rVV10, HSE06 and DD-RSH-CAM put it 33%, 26% and 27% of the way up their gaps, and differ by 7% of the gap. These results aren't independent: the hybrids start from r²SCAN+rVV10's structures and spins, or from each other's, and try no other charge, and r²SCAN+rVV10 takes HSE06's band edges.", "formation_energy_from_the_elements_in_mid_gap": {"about": "The guest comes from its element at 0 K, and any atom that it replaces returns to its own, so no compound limits their chemical potentials. The Fermi level is in the middle of HSE06's gap, and each method has its own lowest charge there. The elements have r²SCAN's structures and magnetic orders in each method, but for weak moments and moves worth under 0.05 eV, and any change that r²SCAN found in a larger supercell is added in each. Unless it's noted otherwise, the r²SCAN and rev-vdW-DF2 values are VASP's, shifted by our DFT code's difference from it on single points in r²SCAN. The HSE06 value comes from the same code and supercells as its levels, with no dispersion forces. The rev-vdW-DF2 value comes from single points in VASP on r²SCAN's structures and spins, at each charge within 0.5 eV of the lowest in r²SCAN. HSE06's and rev-vdW-DF2's formation energies haven't been checked against measurements. HSE06's value rests on elemental Mo, and a hybrid is poorly suited to a metal with partly filled d bands.", "r²SCAN+rVV10": {"program": "VASP, shifted towards our DFT code", "charge": -1, "energy_eV": 4.23}, "HSE06": {"program": "our DFT code", "charge": -1, "energy_eV": 4.21, "by_charge_with_fermi_level_at_valence_band_top_eV": {"0": 4.55, "−1": 4.92, "−2": 5.66}}, "rev-vdW-DF2": {"program": "VASP, shifted towards our DFT code", "charge": -1, "energy_eV": 3.93}, "agreement": {"on_the_sign": "they agree", "spread_eV": 0.3, "spread_as_percent_of_the_mean_size": 7}}, "explaining_quantities": {"about": "These are for the first supercell, and the charges that came out stable, except those whose energy is only an estimate. Each functional relaxes from the last one's structure, and stops once it's predicted to gain under 8 meV more (16 in r²SCAN, after its first step), so distances may be a few hundredths of an Å off its own minimum, or still the last one's. One k-point can split bonds that should be equal, by as much as 6% for a soft centre in a narrow gap, and so a splitting of that size doesn't show a real distortion. A guest's move off its site may be false too. Orbitals are Kohn–Sham ones at the supercell's one k-point, which misses the band edges, and count from that functional's own valence-band top with no correction for the cell's charge, so they aren't transition levels. The nearest atoms needn't all be bonded.", "host_band_edges_on_r²SCAN+rVV10's_structure_with_the_mean_potentials_aligned": {"r²SCAN+rVV10": {"valence_band_top_eV": 0.0, "conduction_band_bottom_eV": 0.98}, "HSE06": {"valence_band_top_eV": -0.24, "conduction_band_bottom_eV": 1.15}}, "host_static_permittivity_in_r²SCAN_principal_values": [6.8, 16.4, 16.4], "r²SCAN+rVV10": {"moments_and_shares": "within VASP's atomic spheres", "nearest_atoms_of_the_replaced_atom_Å": {"Se": [2.52, 2.52, 2.53, 2.53, 2.53, 2.53]}, "by_charge": {"+1": {"nearest_atoms_Å": {"Se": [2.56, 2.57, 2.57, 2.57, 2.58, 2.58]}, "guest_off_its_site_Å": 0.05, "largest_move_of_a_host_atom_Å": 0.16, "the_cell's_moment_μB": 1, "moment_on_the_guest_μB": 0.0, "highest_filled_orbital": {"eV": -0.31, "percent_on_the_guest": 0}, "lowest_empty_orbital": {"eV": -0.19, "percent_on_the_guest": 1}}, "0": {"nearest_atoms_Å": {"Se": [2.55, 2.55, 2.56, 2.56, 2.58, 2.58]}, "guest_off_its_site_Å": 0.05, "largest_move_of_a_host_atom_Å": 0.13, "the_cell's_moment_μB": 2, "moment_on_the_guest_μB": -0.01, "highest_filled_orbital": {"eV": -0.12, "percent_on_the_guest": 1}, "lowest_empty_orbital": {"eV": 0.3, "percent_on_the_guest": 1}}, "-1": {"nearest_atoms_Å": {"Se": [2.52, 2.52, 2.54, 2.54, 2.59, 2.61]}, "guest_off_its_site_Å": 0.08, "largest_move_of_a_host_atom_Å": 0.13, "the_cell's_moment_μB": 1, "moment_on_the_guest_μB": 0.0, "highest_filled_orbital": {"eV": 0.37, "percent_on_the_guest": 1}, "lowest_empty_orbital": {"eV": 0.65, "percent_on_the_guest": 2}}, "-2": {"no_atom_moved_in_this_functional": true, "nearest_atoms_Å": {"Se": [2.54, 2.54, 2.55, 2.56, 2.58, 2.58]}, "guest_off_its_site_Å": 0.07, "largest_move_of_a_host_atom_Å": 0.1, "the_cell's_moment_μB": 0, "highest_filled_orbital": {"eV": 0.67, "percent_on_the_guest": 1}, "lowest_empty_orbital": {"eV": 1.24, "percent_on_the_guest": 0}}}}, "HSE06": {"moments_and_shares": "Hirshfeld's and Voronoi's, in our DFT code", "nearest_atoms_of_the_replaced_atom_Å": {"Se": [2.51, 2.51, 2.51, 2.51, 2.52, 2.52]}, "by_charge": {"0": {"no_atom_moved_in_this_functional": true, "nearest_atoms_Å": {"Se": [2.53, 2.54, 2.54, 2.54, 2.57, 2.57]}, "guest_off_its_site_Å": 0.05, "largest_move_of_a_host_atom_Å": 0.13, "the_cell's_moment_μB": 2, "moment_on_the_guest_μB": 0.03, "highest_filled_orbital": {"eV": -0.22, "percent_on_the_guest": 2}, "lowest_empty_orbital": {"eV": 0.69, "percent_on_the_guest": 3}}, "-1": {"nearest_atoms_Å": {"Se": [2.5, 2.51, 2.53, 2.53, 2.58, 2.59]}, "guest_off_its_site_Å": 0.07, "largest_move_of_a_host_atom_Å": 0.14, "the_cell's_moment_μB": 1, "moment_on_the_guest_μB": 0.02, "highest_filled_orbital": {"eV": 0.33, "percent_on_the_guest": 2}, "lowest_empty_orbital": {"eV": 1.13, "percent_on_the_guest": 4}}, "-2": {"nearest_atoms_Å": {"Se": [2.51, 2.52, 2.53, 2.53, 2.56, 2.56]}, "guest_off_its_site_Å": 0.07, "largest_move_of_a_host_atom_Å": 0.1, "the_cell's_moment_μB": 0, "highest_filled_orbital": {"eV": 0.71, "percent_on_the_guest": 3}, "lowest_empty_orbital": {"eV": 1.59, "percent_on_the_guest": 0}}}}, "DD-RSH-CAM": {"moments_and_shares": "Hirshfeld's and Voronoi's, in our DFT code", "nearest_atoms_of_the_replaced_atom_Å": {"Se": [2.51, 2.51, 2.52, 2.52, 2.52, 2.52]}, "by_charge": {"+1": {"no_atom_moved_in_this_functional": true, "nearest_atoms_Å": {"Se": [2.55, 2.55, 2.56, 2.56, 2.57, 2.57]}, "guest_off_its_site_Å": 0.05, "largest_move_of_a_host_atom_Å": 0.16, "the_cell's_moment_μB": 1, "moment_on_the_guest_μB": 0.02, "highest_filled_orbital": {"eV": -0.31, "percent_on_the_guest": 0}, "lowest_empty_orbital": {"eV": 0.17, "percent_on_the_guest": 3}}, "0": {"no_atom_moved_in_this_functional": true, "nearest_atoms_Å": {"Se": [2.53, 2.54, 2.54, 2.54, 2.57, 2.57]}, "guest_off_its_site_Å": 0.05, "largest_move_of_a_host_atom_Å": 0.13, "the_cell's_moment_μB": 2, "moment_on_the_guest_μB": 0.03, "highest_filled_orbital": {"eV": -0.21, "percent_on_the_guest": 2}, "lowest_empty_orbital": {"eV": 0.69, "percent_on_the_guest": 3}}, "-1": {"nearest_atoms_Å": {"Se": [2.51, 2.51, 2.53, 2.53, 2.58, 2.6]}, "guest_off_its_site_Å": 0.08, "largest_move_of_a_host_atom_Å": 0.14, "the_cell's_moment_μB": 1, "moment_on_the_guest_μB": 0.02, "highest_filled_orbital": {"eV": 0.32, "percent_on_the_guest": 2}, "lowest_empty_orbital": {"eV": 1.1, "percent_on_the_guest": 3}}, "-2": {"nearest_atoms_Å": {"Se": [2.52, 2.52, 2.53, 2.53, 2.56, 2.56]}, "guest_off_its_site_Å": 0.07, "largest_move_of_a_host_atom_Å": 0.1, "the_cell's_moment_μB": 0, "highest_filled_orbital": {"eV": 0.68, "percent_on_the_guest": 3}, "lowest_empty_orbital": {"eV": 1.59, "percent_on_the_guest": 0}}}}}, "structure": {"host": {"relaxed_in": "r²SCAN+rVV10", "relaxed_by": "our DFT code", "cell": {"a": 3.305, "c": 13.093}, "sites": [["Mo", "2c", "1/3", "2/3", 0.25], ["Se", "4f", "1/3", "2/3", 0.6234]], "starting_structure": "a calculated one from the Materials Project"}, "defect_in_r²SCAN+rVV10": {"supercell_vectors_Å": [[9.916, 0.0, 0.0], [4.958, 8.588, 0.0], [0.0, 0.0, 13.093]], "the_16_nearest_atoms_from_the_guest_by_charge_Å": {"+1": [["Se", -0.04, 1.98, 1.63], ["Se", -0.04, 1.98, -1.63], ["Se", 1.69, -1.04, 1.63], ["Se", 1.69, -1.04, -1.63], ["Se", -1.73, -1.01, 1.63], ["Se", -1.73, -1.01, -1.63], ["Mo", -1.72, 2.94, 0.0], ["Mo", 3.41, -0.08, 0.0], ["Mo", 1.65, 2.99, 0.0], ["Mo", 1.69, -2.98, 0.0], ["Mo", -3.45, -0.06, 0.0], ["Mo", -1.77, -2.98, -0.01], ["Se", 3.23, 1.86, 1.63], ["Se", 3.23, 1.86, -1.64], ["Se", -3.33, 1.88, 1.64], ["Se", -3.33, 1.88, -1.64]], "0": [["Se", -0.05, 1.96, 1.62], ["Se", -0.05, 1.96, -1.63], ["Se", 1.68, -1.03, -1.63], ["Se", 1.68, -1.04, 1.62], ["Se", -1.73, -1.01, 1.62], ["Se", -1.73, -1.01, -1.63], ["Mo", 1.63, 2.95, 0.0], ["Mo", 3.38, -0.08, 0.0], ["Mo", -1.72, 2.95, 0.0], ["Mo", 1.69, -2.98, 0.0], ["Mo", -3.44, -0.06, 0.0], ["Mo", -1.76, -2.97, 0.0], ["Se", 3.25, 1.86, 1.63], ["Se", 3.25, 1.86, -1.64], ["Se", -3.33, 1.88, 1.64], ["Se", -3.33, 1.88, -1.65]], "-1": [["Se", -0.1, 1.93, 1.62], ["Se", -0.1, 1.94, -1.62], ["Se", 1.64, -1.05, -1.63], ["Se", 1.64, -1.05, 1.64], ["Se", -1.77, -1.01, -1.6], ["Se", -1.77, -1.02, 1.63], ["Mo", 3.31, -0.03, 0.01], ["Mo", 1.6, 2.92, 0.01], ["Mo", -1.76, 2.92, 0.01], ["Mo", 1.69, -2.97, 0.01], ["Mo", -3.47, -0.03, 0.01], ["Mo", -1.82, -2.97, 0.01], ["Se", 3.23, 1.88, -1.64], ["Se", 3.23, 1.88, 1.66], ["Se", -0.07, -3.82, -1.62], ["Se", -0.06, -3.82, 1.64]], "-2": [["Se", -0.06, 1.95, 1.63], ["Se", -0.06, 1.94, -1.64], ["Se", 1.66, -1.06, -1.63], ["Se", 1.67, -1.06, 1.62], ["Se", -1.73, -1.03, -1.61], ["Se", -1.74, -1.03, 1.61], ["Mo", 1.61, 2.91, -0.01], ["Mo", 3.35, -0.09, -0.01], ["Mo", -1.72, 2.9, -0.01], ["Mo", 1.67, -2.98, -0.01], ["Mo", -3.45, -0.07, -0.01], ["Mo", -1.76, -2.99, 0.0], ["Se", 3.24, 1.85, 1.63], ["Se", 3.24, 1.85, -1.64], ["Se", -3.35, 1.87, 1.63], ["Se", -3.35, 1.87, -1.65]]}}}, "notes": {"on all the methods": ["Charges from +2 to −2 were calculated, in a supercell of 54 atoms whose images lie 9.9 Å apart. There, at one mean-value k-point, away from Γ, VASP relaxed 81 defect structures with PBEsol, and then, with r²SCAN+rVV10, the best at each charge that the defect held. A relaxation stops, often at its first step in the second functional, once it is predicted to gain under 4 meV more in the first or 8 meV in the second (16 after its first step), and that gain is counted. One that runs out of steps may have up to 50 meV left. The size correction (after Kumagai and Oba) uses a static permittivity of 6.8 to 16.4 by axis. That correction takes the crystal as uniform, and served for the search's comparisons of sites, structures and spins in PBEsol and r²SCAN+rVV10, and for relaxation energies. For the formation energies and levels it was then replaced, in each functional and supercell, by a like correction for a Gaussian charge in a stack of dielectric slabs, one for each layer, with 0.6 Å of vacuum between them and the same overall permittivities. That includes a dipole across the nearest gap between layers, whose size was matched to the far atoms' potentials. None of the tests against measurements used the slabs. Of the structures in PBEsol, 60 began from random distortions, at charges of +2, +1, 0, −1 and −2, and two of these came to no usable end. Where PBEsol left other forms near the best there, the lowest few were relaxed in r²SCAN+rVV10 too. That stage found no clearly lower state that is counted. Since the first supercell's size can decide between close structures, one more of them, at a charge of −1, was relaxed in r²SCAN+rVV10 in a larger one too. No clearly lower state came of that.", "Each layer's mean position in its plane was held, since in a supercell one defect can make whole layers slide, as it couldn't in a large crystal.", "An electron that might trap itself beside it wasn't sought.", "Only the nearest neighbours are listed, so longer bonds may be left out.", "Every value leaves out spin–orbit coupling, which in r²SCAN+rVV10 hardly changes the host's gap.", "The host was relaxed with its symmetry kept. On a coarser k-mesh that both codes took, VASP's gap with the supercell's PAW files differs from our DFT code's in HSE06 by −0.001 eV (−0.1%), and in DD-RSH-CAM by +0.014 eV (+1.0%).", "DD-RSH-CAM's share of exact exchange comes from the electronic permittivity in r²SCAN, and wasn't made self-consistent. Fitted to the screening in the random-phase approximation on r²SCAN's bands, its inverse range is 1.35 Å⁻¹.", "The search can still miss a lower structure. In 91 settled defects of a random sample, twelve further random starting structures at each charge that they held lowered the least energy at some Fermi level by over 0.1 eV in 11, in r²SCAN's first supercell. The median of those falls was 0.4 eV (17% of the gap), and the largest 1.9 eV. Counting unstable charges too, 27 of 424 states fell by over 0.1 eV. This record's values include no such further random structures.", "To scale any error here, 0.1 eV is 7.2% of this crystal's gap in HSE06. The tests and other runs of ours that the methods' notes cite mostly used earlier builds of the programs."], "on r²SCAN+rVV10": ["Aligned by the mean electrostatic potential, HSE06's valence-band top lies 0.24 eV below r²SCAN+rVV10's, and its conduction-band bottom 0.18 eV above r²SCAN+rVV10's, whose gap is 0.98 eV with the supercell's settings. Unless it is said below, a deep level stays put while those edges move, so its depth changes by that edge's shift.", "With r²SCAN+rVV10, VASP also relaxed the states that are stable or nearly so in a larger supercell, of 114 atoms whose images lie 14.4 Å apart, and corrected them likewise. That changed their energies by +0.20 eV at +2, +0.06 eV at +1, +0.04 eV at 0, −0.11 eV at −1 and −0.24 eV at −2. In that cell they and the perfect crystal were last relaxed with four k-points in place of one, which by itself changed their energies by up to 0.02 eV. But at +2 the run with four can't be used, as it didn't finish, moved the far atoms too or brought one of the defect's levels into a band. So the energy there is less sure, and takes that change from the nearest charge that has its own. The results include those changes, while the structures and the relaxation that follows a capture are the first cell's. Any other charge takes the change of the nearest one that was repeated. Counting from the valence-band top, the first cell alone gave (+1/0) at 0.11 eV; (0/−1) at 0.61 eV; (−1/−2) at 0.94 eV. A still larger cell might move (0/−1), (−1/−2) and the formation energy by up to as much again, either way.", "At a charge of 0, with two unpaired electrons and 87% of the atoms' spin on six Mo, it has 6 Se at 2.55 to 2.58 Å, where Mo had 6 Se at 2.53 Å. At a charge of −1, with one unpaired electron and 58% of the atoms' spin on two Mo, it has 6 Se at 2.52 to 2.61 Å, where Mo had 6 Se at 2.53 Å. At a charge of +1, with one unpaired electron and 71% of the atoms' spin on four Mo, it has 6 Se at 2.57 Å, where Mo had 6 Se at 2.53 Å. At a charge of −2, it has 6 Se at 2.54 to 2.58 Å, where Mo had 6 Se at 2.53 Å.", "At a charge of −2 the defect can capture a hole from the valence-band top, which frees 0.82 eV. The atoms then move, by 1.3 amu^½ Å in mass-weighted distance, and give 0.05 eV to phonons, so the emission peaks at 0.77 eV. They relax too little within the cell for the phonons' energy to be told from noise, but by a classical estimate the band is 0.12 eV wide at half its height at 300 K. As it came, that energy is 20 meV, for a Huang–Rhys factor of 2.5, which is only for information. The two states' parabolas cross 2.9 eV up, which is the classical barrier to capture without light. Any error in HSE06's gap passes into these energies. With so little relaxation the barrier can't be told from noise either. In our tests of an earlier version of this method in GaN, emission peaks were 0.15 to 0.9 eV too low, or 4 to 26% of its gap.", "At a charge of +2, where it isn't stable, the last carriers may be the band's own, which only so small a cell holds near the defect. The level (+1/0) lies inside r²SCAN's own valence band, and would leave the gap if it moved with that edge to HSE06's. The level (+1/0) lies so near the valence-band top that the charge +1 may not be stable.", "The chemical potentials rest on energies at 0 K in r²SCAN+rVV10, by our DFT code, of the elements, the host and any competing phases, each relaxed within its symmetry and searched for lower magnetic states in small cells. Those phases were picked from lists of known and predicted crystals by earlier calculations and learned potentials' estimates, so one may have been missed. Unmeasured cells that seem to be only the host with a little of the guest weren't counted.", "The formation energy depends only on the difference between the two chemical potentials, and other pairs may give the same."], "on HSE06": ["Our DFT code then relaxed the perfect cell and five of the defect's structures in HSE06, on the same lattice but without dispersion forces. The perfect cell's atoms moved by up to 0.02 Å, which gained 0.16 eV, and the defect's structures were given the same moves beforehand. The valence-band top and the gap of 1.41 eV are HSE06's by our DFT code for the crystal's own cell, whose atoms were relaxed likewise, but on a k-mesh and with its symmetry kept. That widened the gap by 0.02 eV.", "At each structure's end our DFT code searched for a lower electronic state, with the net spin free. The atoms were held in that search, so it can miss a state that is lower only once they have moved. At a charge of +2 it found a state 0.11 eV lower, with a net moment of 2.0 μB, which isn't counted, since a carrier is in a band or a wide orbital there, which gains too much by exchange with itself in so small a cell.", "With r²SCAN+rVV10, VASP also relaxed the states that are stable or nearly so in a larger supercell, of 114 atoms whose images lie 14.4 Å apart, and corrected them likewise. That changed their energies by +0.20 eV at +2, +0.06 eV at +1, +0.04 eV at 0, −0.11 eV at −1 and −0.24 eV at −2. In that cell they and the perfect crystal were last relaxed with four k-points in place of one, which by itself changed their energies by up to 0.02 eV. But at +2 the run with four can't be used, as it didn't finish, moved the far atoms too or brought one of the defect's levels into a band. So the energy there is less sure, and takes that change from the nearest charge that has its own. HSE06 wasn't run in that cell, and its energies at those charges are given the same changes. A still larger cell might move a level by up to as much again, either way. Any other charge takes the change of the nearest one that was repeated.", "As the Fermi level rises through the gap, the defect's charge goes from 0 to −1, then −2. (0/−1) lies 0.37 eV above the valence-band top and 1.04 eV below the conduction-band bottom. (−1/−2) lies 0.74 eV above the valence-band top and 0.67 eV below the conduction-band bottom. No positive state was found to be stable in the gap (though +1 misses by under 0.01 eV).", "Counting from the valence-band top, the study from r²SCAN+rVV10's energies, in HSE06's gap of 1.39 eV on r²SCAN's structure, has (+1/0) at 0.08 eV; (0/−1) at 0.46 eV; (−1/−2) at 0.82 eV.", "At a charge of 0, with two unpaired electrons and 74% of the atoms' spin on five Mo, it has 6 Se at 2.53 to 2.57 Å, where Mo had 6 Se at 2.51 Å. At a charge of −1, with one unpaired electron and 54% of the atoms' spin on two Mo, it has 6 Se at 2.50 to 2.59 Å, where Mo had 6 Se at 2.51 Å. At a charge of −2, it has 6 Se at 2.51 to 2.56 Å, where Mo had 6 Se at 2.51 Å.", "The defect's own relaxation in HSE06 gained 0.01 eV at +2, 0.00 eV at +1, 0.00 eV at 0, 0.01 eV at −1 and 0.01 eV at −2.", "At a charge of −2 the defect can capture a hole from the valence-band top, which frees 0.74 eV. The atoms then move, by 1.4 amu^½ Å in mass-weighted distance, and give 0.06 eV to phonons, so the emission peaks at 0.68 eV. They relax too little within the cell for the phonons' energy to be told from noise, but by a classical estimate the band is 0.13 eV wide at half its height at 300 K. As it came, that energy is 21 meV, for a Huang–Rhys factor of 3.0, which is only for information. The two states' parabolas cross 1.9 eV up, which is the classical barrier to capture without light. Any error in HSE06's gap passes into these energies. With so little relaxation the barrier can't be told from noise either. This hybrid's light, as it's calculated here, wasn't checked against measurement."], "on DD-RSH-CAM": ["Our DFT code then relaxed the perfect cell and five of the defect's structures in DD-RSH-CAM, on the same lattice but without dispersion forces. The perfect cell's atoms moved by up to 0.02 Å, which gained 0.14 eV, and the defect's structures were given the same moves beforehand. The valence-band top and the gap of 1.38 eV are DD-RSH-CAM's by our DFT code for the crystal's own cell, whose atoms were relaxed likewise, but on a k-mesh and with its symmetry kept. That widened the gap by 0.02 eV. DD-RSH-CAM's share of exact exchange falls from 100% at short range to 8% at long range, which is the inverse of the crystal's electronic permittivity, and is half way between at 0.4 Å. Where a band edge is made of d levels whose shell isn't full, DD-RSH-CAM's gap can be far too wide: by 1 to 3 eV in the monoxides from MnO to NiO (Liu et al., 2020, J. Phys.: Condens. Matter 32, 015502). In our tests it is 0.7 eV too wide in TiO₂, whose shell is empty, and in LiCoO₂, whose cobalt has no moment, it is 6.5 eV where HSE06 gives 4.2.", "At each structure's end our DFT code searched for a lower electronic state, with the net spin free. The atoms were held in that search, so it can miss a state that is lower only once they have moved. At a charge of +2 it found a state 0.10 eV lower, with a net moment of 2.0 μB, which isn't counted, since a carrier is in a band or a wide orbital there, which gains too much by exchange with itself in so small a cell.", "With r²SCAN+rVV10, VASP also relaxed the states that are stable or nearly so in a larger supercell, of 114 atoms whose images lie 14.4 Å apart, and corrected them likewise. That changed their energies by +0.20 eV at +2, +0.06 eV at +1, +0.04 eV at 0, −0.11 eV at −1 and −0.24 eV at −2. In that cell they and the perfect crystal were last relaxed with four k-points in place of one, which by itself changed their energies by up to 0.02 eV. But at +2 the run with four can't be used, as it didn't finish, moved the far atoms too or brought one of the defect's levels into a band. So the energy there is less sure, and takes that change from the nearest charge that has its own. DD-RSH-CAM wasn't run in that cell, and its energies at those charges are given the same changes. A still larger cell might move a level by up to as much again, either way. Any other charge takes the change of the nearest one that was repeated.", "As the Fermi level rises through the gap, the defect's charge goes from +1 to 0, then −1, then −2. (+1/0) lies 0.01 eV above the valence-band top and 1.38 eV below the conduction-band bottom. (0/−1) lies 0.37 eV above the valence-band top and 1.01 eV below the conduction-band bottom. (−1/−2) lies 0.77 eV above the valence-band top and 0.62 eV below the conduction-band bottom.", "Counting from the valence-band top, the study from r²SCAN+rVV10's energies, in HSE06's gap of 1.4 eV, has (+1/0) at 0.08 eV; (0/−1) at 0.46 eV; (−1/−2) at 0.82 eV. That puts (+1/0) 1.31 eV, (0/−1) 0.93 eV and (−1/−2) 0.58 eV below HSE06's conduction-band bottom.", "At a charge of 0, with two unpaired electrons and 77% of the atoms' spin on five Mo, it has 6 Se at 2.53 to 2.57 Å, where Mo had 6 Se at 2.51 Å. At a charge of +1, with one unpaired electron and 86% of the atoms' spin on six Mo, it has 6 Se at 2.56 Å, where Mo had 6 Se at 2.51 Å. At a charge of −1, with one unpaired electron and 59% of the atoms' spin on three Mo, it has 6 Se at 2.51 to 2.60 Å, where Mo had 6 Se at 2.51 Å. At a charge of −2, it has 6 Se at 2.52 to 2.56 Å, where Mo had 6 Se at 2.51 Å.", "The defect's own relaxation in DD-RSH-CAM gained 0.01 eV at +2, 0.00 eV at +1, 0.00 eV at 0, 0.02 eV at −1 and 0.01 eV at −2.", "At a charge of −2 the defect can capture a hole from the valence-band top, which frees 0.77 eV. The atoms then move, by 1.3 amu^½ Å in mass-weighted distance, and give 0.06 eV to phonons, so the emission peaks at 0.70 eV. They relax too little within the cell for the phonons' energy to be told from noise, but by a classical estimate the band is 0.13 eV wide at half its height at 300 K. As it came, that energy is 20 meV, for a Huang–Rhys factor of 3.1, which is only for information. The two states' parabolas cross 2.0 eV up, which is the classical barrier to capture without light. Any error in DD-RSH-CAM's gap passes into these energies. With so little relaxation the barrier can't be told from noise either. This hybrid's light, as it's calculated here, wasn't checked against measurement.", "The level (+1/0) lies so near the valence-band top that the charge +1 may not be stable."]}, "run_times": ["HSE06 single point, with a search for lower states, in our DFT code, 2 runs (54 atoms): 351 to 944 s each on 8 vCPUs (AMD EPYC).", "HSE06 relaxation, with a search for lower states, in our DFT code, 6 runs (54 atoms): 194 to 4,269 s each on 8 vCPUs (AMD EPYC, Intel Xeon).", "HSE06 band edges of the host in our DFT code (6 atoms): 7 s on 16 vCPUs (AMD EPYC).", "HSE06 relaxation of the host's own cell in our DFT code (6 atoms): 10 s on 8 vCPUs (AMD EPYC).", "HSE06 band edges of the host in our DFT code (6 atoms): 25 s on 8 vCPUs (Intel Xeon).", "DD-RSH-CAM single point, with a search for lower states, in our DFT code, 2 runs (54 atoms): 367 to 1,373 s each on 8 vCPUs (AMD EPYC, Intel Xeon).", "DD-RSH-CAM relaxation, with a search for lower states, in our DFT code, 6 runs (54 atoms): 278 to 8,517 s each on 8 vCPUs (AMD EPYC, Intel Xeon).", "DD-RSH-CAM band edges of the host in our DFT code (6 atoms): 7 s on 16 vCPUs (AMD EPYC).", "DD-RSH-CAM relaxation of the host's own cell in our DFT code (6 atoms): 13 s on 8 vCPUs (AMD EPYC).", "DD-RSH-CAM band edges of the host in our DFT code (6 atoms): 30 s on 8 vCPUs (Intel Xeon).", "HSE06 single point of a reference in our DFT code, 2 runs (1 to 2 atoms): 11 to 16 s each on 8 vCPUs (AMD EPYC).", "r²SCAN+rVV10 single point, with a search for lower states, in our DFT code, 5 runs (54 atoms): 124 to 549 s each on 8 vCPUs (AMD EPYC, Intel Xeon).", "r²SCAN+rVV10 single point of a reference in our DFT code, 2 runs (1 to 2 atoms): 3 to 4 s each on 8 vCPUs (AMD EPYC).", "G₀W₀ of the host in our DFT code (6 atoms): 16 s on 16 vCPUs (AMD EPYC).", "G₀W₀ of a doped supercell in our DFT code (54 atoms): 122 s on 16 vCPUs (Intel Xeon)."]}